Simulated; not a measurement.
{"series": "exchange with a surface group, as the face changes (reaction: GeH₄(g) + H* → GeH₃* + H₂(g); crystal: Ge; cover of the other sites: H; at a surface Ge atom)", "what_changes": "the face", "about": "These values are gathered from the members' own records, and the series may have further members that aren't given here. A pair of members is compared in the methods that have both. The methods disagree on it if two put it in opposite orders, each by more than any stated margin, and it's otherwise too close to tell if one is within that margin. Signs are counted likewise. A percentage is null where the mean size is within the margin. Agreement between methods doesn't show that they're right.", "quantities": [{"quantity": "the barrier from the lowest earlier minimum on the surface to the saddle, in eV", "methods_and_checks": [{"for": ["(001)-2×1"], "about": "Plane-wave PAW DFT on slabs in the DFT code, with no zero-point terms. A learned potential proposed the structures, r²SCAN+rVV10 converged them, and any other method is a single point on those. This sort of step hasn't been checked against measurements. Where 17 of our saddles' energies from the gas were set against experiments, mostly for small molecules on silicon and metals, r²SCAN+rVV10 was off by 0.38 eV on average (70% of their mean size), and too low in 16. On the same structures the error was 0.30 eV (55%) in rev-vdW-DF2, 0.28 eV (51%) in RPBE. RPBE has no dispersion term, so can put a state that dispersion binds, as it does a large adsorbed molecule, far too high. The methods' agreement is therefore also counted without it."}, {"for": ["(110)", "(111)"], "about": "Plane-wave PAW DFT on slabs in the DFT code, with no zero-point terms. A learned potential proposed the structures, r²SCAN+rVV10 converged them, and any other method is a single point on those. This sort of step hasn't been checked against measurements. Where 17 of our saddles' energies from the gas were set against experiments, mostly for small molecules on silicon and metals, r²SCAN+rVV10 was off by 0.38 eV on average (70% of their mean size), and too low in 16. On the same structures the error was 0.30 eV (55%) in rev-vdW-DF2, 0.28 eV (51%) in RPBE. RPBE has no dispersion term, so can put a state that dispersion binds, as it does a large adsorbed molecule, far too high. The methods' agreement is therefore also counted without it. A value “on a cluster” is a hybrid's on the slab, corrected to the named method on a cluster that is cut from it, and so isn't independent of that hybrid's."}], "members": [{"member": "(001)-2×1", "note": "Its own record lists a doubt.", "r²SCAN+rVV10": 2.08, "HSE06-D3(BJ)": 2.15, "rev-vdW-DF2": 1.93, "RPBE": 2.0, "ωB97M-V": 2.26}, {"member": "(110)", "note": "Only a part of the step has a saddle."}, {"member": "(111)", "r²SCAN+rVV10": 2.07, "CCSD(T) on a cluster": 2.22, "HSE06-D3(BJ)": 2.14, "rev-vdW-DF2": 1.94, "RPBE": 2.01, "ωB97M-V": 2.25}], "agreement": {"margin": 0.03, "all methods but RPBE and CCSD(T) on a cluster": {"on_each_member's_sign": {"agree": 2, "disagree": 0}, "on_each_pair's_order": {"agree": 0, "disagree": 0, "too_close_to_tell": 1}}, "all methods": {"on_each_member's_sign": {"agree": 2, "disagree": 0}, "on_each_pair's_order": {"agree": 0, "disagree": 0, "too_close_to_tell": 1}}, "HSE06-D3(BJ) against r²SCAN+rVV10": {"on_each_member's_sign": {"agree": 2, "disagree": 0}, "on_each_pair's_order": {"agree": 0, "disagree": 0, "too_close_to_tell": 1}, "mean_difference": 0.07, "mean_absolute_difference_as_percent_of_the_mean_size": 3.4, "mean_absolute_difference_in_changes_between_members_as_percent_of_their_mean_size": null}, "rev-vdW-DF2 against r²SCAN+rVV10": {"on_each_member's_sign": {"agree": 2, "disagree": 0}, "on_each_pair's_order": {"agree": 0, "disagree": 0, "too_close_to_tell": 1}, "mean_difference": -0.14, "mean_absolute_difference_as_percent_of_the_mean_size": 6.7, "mean_absolute_difference_in_changes_between_members_as_percent_of_their_mean_size": null}, "ωB97M-V against r²SCAN+rVV10": {"on_each_member's_sign": {"agree": 2, "disagree": 0}, "on_each_pair's_order": {"agree": 0, "disagree": 0, "too_close_to_tell": 1}, "mean_difference": 0.18, "mean_absolute_difference_as_percent_of_the_mean_size": 8.7, "mean_absolute_difference_in_changes_between_members_as_percent_of_their_mean_size": null}, "RPBE against r²SCAN+rVV10": {"on_each_member's_sign": {"agree": 2, "disagree": 0}, "on_each_pair's_order": {"agree": 0, "disagree": 0, "too_close_to_tell": 1}, "mean_difference": -0.07, "mean_absolute_difference_as_percent_of_the_mean_size": 3.4, "mean_absolute_difference_in_changes_between_members_as_percent_of_their_mean_size": null}}}, {"quantity": "the largest rise on the whole way from the reactants to the products, any desorption included, in eV", "methods_and_checks": [{"for": ["(001)-2×1"], "about": "Plane-wave PAW DFT on slabs in the DFT code, with no zero-point terms. A learned potential proposed the structures, r²SCAN+rVV10 converged them, and any other method is a single point on those. This sort of step hasn't been checked against measurements. Where 17 of our saddles' energies from the gas were set against experiments, mostly for small molecules on silicon and metals, r²SCAN+rVV10 was off by 0.38 eV on average (70% of their mean size), and too low in 16. On the same structures the error was 0.30 eV (55%) in rev-vdW-DF2, 0.28 eV (51%) in RPBE. RPBE has no dispersion term, so can put a state that dispersion binds, as it does a large adsorbed molecule, far too high. The methods' agreement is therefore also counted without it."}, {"for": ["(110)", "(111)"], "about": "Plane-wave PAW DFT on slabs in the DFT code, with no zero-point terms. A learned potential proposed the structures, r²SCAN+rVV10 converged them, and any other method is a single point on those. This sort of step hasn't been checked against measurements. Where 17 of our saddles' energies from the gas were set against experiments, mostly for small molecules on silicon and metals, r²SCAN+rVV10 was off by 0.38 eV on average (70% of their mean size), and too low in 16. On the same structures the error was 0.30 eV (55%) in rev-vdW-DF2, 0.28 eV (51%) in RPBE. RPBE has no dispersion term, so can put a state that dispersion binds, as it does a large adsorbed molecule, far too high. The methods' agreement is therefore also counted without it. A value “on a cluster” is a hybrid's on the slab, corrected to the named method on a cluster that is cut from it, and so isn't independent of that hybrid's."}], "members": [{"member": "(001)-2×1", "note": "Its own record lists a doubt.", "r²SCAN+rVV10": 2.08, "HSE06-D3(BJ)": 2.15, "rev-vdW-DF2": 1.93, "RPBE": 2.18, "ωB97M-V": 2.26}, {"member": "(110)", "note": "Its own record lists a doubt. One of its bonds parts where no saddle was located, so its value may be too low.", "r²SCAN+rVV10": 2.06, "CCSD(T) on a cluster": 2.21, "HSE06-D3(BJ)": 2.14, "rev-vdW-DF2": 1.92, "RPBE": 2.08, "ωB97M-V": 2.24}, {"member": "(111)", "r²SCAN+rVV10": 2.07, "CCSD(T) on a cluster": 2.22, "HSE06-D3(BJ)": 2.14, "rev-vdW-DF2": 1.94, "RPBE": 2.08, "ωB97M-V": 2.25}], "agreement": {"margin": 0.03, "all methods but RPBE and CCSD(T) on a cluster": {"on_each_member's_sign": {"agree": 3, "disagree": 0}, "on_each_pair's_order": {"agree": 0, "disagree": 0, "too_close_to_tell": 3}}, "all methods": {"on_each_member's_sign": {"agree": 3, "disagree": 0}, "on_each_pair's_order": {"agree": 0, "disagree": 0, "too_close_to_tell": 3}}, "HSE06-D3(BJ) against r²SCAN+rVV10": {"on_each_member's_sign": {"agree": 3, "disagree": 0}, "on_each_pair's_order": {"agree": 0, "disagree": 0, "too_close_to_tell": 3}, "mean_difference": 0.0733, "mean_absolute_difference_as_percent_of_the_mean_size": 3.5, "mean_absolute_difference_in_changes_between_members_as_percent_of_their_mean_size": null}, "rev-vdW-DF2 against r²SCAN+rVV10": {"on_each_member's_sign": {"agree": 3, "disagree": 0}, "on_each_pair's_order": {"agree": 0, "disagree": 0, "too_close_to_tell": 3}, "mean_difference": -0.14, "mean_absolute_difference_as_percent_of_the_mean_size": 6.8, "mean_absolute_difference_in_changes_between_members_as_percent_of_their_mean_size": null}, "ωB97M-V against r²SCAN+rVV10": {"on_each_member's_sign": {"agree": 3, "disagree": 0}, "on_each_pair's_order": {"agree": 0, "disagree": 0, "too_close_to_tell": 3}, "mean_difference": 0.18, "mean_absolute_difference_as_percent_of_the_mean_size": 8.7, "mean_absolute_difference_in_changes_between_members_as_percent_of_their_mean_size": null}, "RPBE against r²SCAN+rVV10": {"on_each_member's_sign": {"agree": 3, "disagree": 0}, "on_each_pair's_order": {"agree": 0, "disagree": 0, "too_close_to_tell": 3}, "mean_difference": 0.0433, "mean_absolute_difference_as_percent_of_the_mean_size": 2.1, "mean_absolute_difference_in_changes_between_members_as_percent_of_their_mean_size": null}, "CCSD(T) on a cluster against r²SCAN+rVV10": {"on_each_member's_sign": {"agree": 2, "disagree": 0}, "on_each_pair's_order": {"agree": 0, "disagree": 0, "too_close_to_tell": 1}, "mean_difference": 0.15, "mean_absolute_difference_as_percent_of_the_mean_size": 7.3, "mean_absolute_difference_in_changes_between_members_as_percent_of_their_mean_size": null}}}, {"quantity": "the saddle's energy from the gas, in eV", "methods_and_checks": [{"for": ["(001)-2×1"], "about": "Plane-wave PAW DFT on slabs in the DFT code, with no zero-point terms. A learned potential proposed the structures, r²SCAN+rVV10 converged them, and any other method is a single point on those. This sort of step hasn't been checked against measurements. Where 17 of our saddles' energies from the gas were set against experiments, mostly for small molecules on silicon and metals, r²SCAN+rVV10 was off by 0.38 eV on average (70% of their mean size), and too low in 16. On the same structures the error was 0.30 eV (55%) in rev-vdW-DF2, 0.28 eV (51%) in RPBE. RPBE has no dispersion term, so can put a state that dispersion binds, as it does a large adsorbed molecule, far too high. The methods' agreement is therefore also counted without it."}, {"for": ["(110)", "(111)"], "about": "Plane-wave PAW DFT on slabs in the DFT code, with no zero-point terms. A learned potential proposed the structures, r²SCAN+rVV10 converged them, and any other method is a single point on those. This sort of step hasn't been checked against measurements. Where 17 of our saddles' energies from the gas were set against experiments, mostly for small molecules on silicon and metals, r²SCAN+rVV10 was off by 0.38 eV on average (70% of their mean size), and too low in 16. On the same structures the error was 0.30 eV (55%) in rev-vdW-DF2, 0.28 eV (51%) in RPBE. RPBE has no dispersion term, so can put a state that dispersion binds, as it does a large adsorbed molecule, far too high. The methods' agreement is therefore also counted without it. A value “on a cluster” is a hybrid's on the slab, corrected to the named method on a cluster that is cut from it, and so isn't independent of that hybrid's."}], "members": [{"member": "(001)-2×1", "note": "Its own record lists a doubt.", "r²SCAN+rVV10": 1.87, "HSE06-D3(BJ)": 1.83, "rev-vdW-DF2": 1.74, "RPBE": 2.18, "ωB97M-V": 1.97}, {"member": "(110)", "note": "Only a part of the step has a saddle."}, {"member": "(111)", "r²SCAN+rVV10": 1.95, "CCSD(T) on a cluster": 2.06, "HSE06-D3(BJ)": 1.93, "rev-vdW-DF2": 1.81, "RPBE": 2.08, "ωB97M-V": 2.08}], "agreement": {"margin": 0.03, "all methods but RPBE and CCSD(T) on a cluster": {"on_each_member's_sign": {"agree": 2, "disagree": 0}, "on_each_pair's_order": {"agree": 1, "disagree": 0}}, "all methods": {"on_each_member's_sign": {"agree": 2, "disagree": 0}, "on_each_pair's_order": {"agree": 0, "disagree": 1}}, "HSE06-D3(BJ) against r²SCAN+rVV10": {"on_each_member's_sign": {"agree": 2, "disagree": 0}, "on_each_pair's_order": {"agree": 1, "disagree": 0}, "mean_difference": -0.03, "mean_absolute_difference_as_percent_of_the_mean_size": 1.6, "mean_absolute_difference_in_changes_between_members_as_percent_of_their_mean_size": 25.0}, "rev-vdW-DF2 against r²SCAN+rVV10": {"on_each_member's_sign": {"agree": 2, "disagree": 0}, "on_each_pair's_order": {"agree": 1, "disagree": 0}, "mean_difference": -0.135, "mean_absolute_difference_as_percent_of_the_mean_size": 7.1, "mean_absolute_difference_in_changes_between_members_as_percent_of_their_mean_size": 12.5}, "ωB97M-V against r²SCAN+rVV10": {"on_each_member's_sign": {"agree": 2, "disagree": 0}, "on_each_pair's_order": {"agree": 1, "disagree": 0}, "mean_difference": 0.115, "mean_absolute_difference_as_percent_of_the_mean_size": 6.0, "mean_absolute_difference_in_changes_between_members_as_percent_of_their_mean_size": 37.5}, "RPBE against r²SCAN+rVV10": {"on_each_member's_sign": {"agree": 2, "disagree": 0}, "on_each_pair's_order": {"agree": 0, "disagree": 1}, "mean_difference": 0.22, "mean_absolute_difference_as_percent_of_the_mean_size": 11.5, "mean_absolute_difference_in_changes_between_members_as_percent_of_their_mean_size": 225.0}}}, {"quantity": "the adsorption energy, in eV", "methods_and_checks": [{"for": ["(001)-2×1"], "about": "Plane-wave PAW DFT on slabs in the DFT code, with no zero-point terms. A learned potential proposed the structures, r²SCAN+rVV10 converged them, and any other method is a single point on those. This sort of step hasn't been checked against measurements. Where 17 of our saddles' energies from the gas were set against experiments, mostly for small molecules on silicon and metals, r²SCAN+rVV10 was off by 0.38 eV on average (70% of their mean size), and too low in 16. On the same structures the error was 0.30 eV (55%) in rev-vdW-DF2, 0.28 eV (51%) in RPBE. RPBE has no dispersion term, so can put a state that dispersion binds, as it does a large adsorbed molecule, far too high. The methods' agreement is therefore also counted without it."}, {"for": ["(110)", "(111)"], "about": "Plane-wave PAW DFT on slabs in the DFT code, with no zero-point terms. A learned potential proposed the structures, r²SCAN+rVV10 converged them, and any other method is a single point on those. This sort of step hasn't been checked against measurements. Where 17 of our saddles' energies from the gas were set against experiments, mostly for small molecules on silicon and metals, r²SCAN+rVV10 was off by 0.38 eV on average (70% of their mean size), and too low in 16. On the same structures the error was 0.30 eV (55%) in rev-vdW-DF2, 0.28 eV (51%) in RPBE. RPBE has no dispersion term, so can put a state that dispersion binds, as it does a large adsorbed molecule, far too high. The methods' agreement is therefore also counted without it. A value “on a cluster” is a hybrid's on the slab, corrected to the named method on a cluster that is cut from it, and so isn't independent of that hybrid's."}], "members": [{"member": "(001)-2×1", "note": "Its own record lists a doubt.", "r²SCAN+rVV10": -0.21, "HSE06-D3(BJ)": -0.32, "rev-vdW-DF2": -0.19, "RPBE": 0.18, "ωB97M-V": -0.28}, {"member": "(110)", "note": "Its own record lists a doubt.", "r²SCAN+rVV10": -0.14, "CCSD(T) on a cluster": -0.17, "HSE06-D3(BJ)": -0.22, "rev-vdW-DF2": -0.14, "RPBE": 0.08, "ωB97M-V": -0.17}, {"member": "(111)", "r²SCAN+rVV10": -0.12, "CCSD(T) on a cluster": -0.16, "HSE06-D3(BJ)": -0.22, "rev-vdW-DF2": -0.13, "RPBE": 0.08, "ωB97M-V": -0.16}], "agreement": {"margin": 0.03, "all methods but RPBE and CCSD(T) on a cluster": {"on_each_member's_sign": {"agree": 3, "disagree": 0}, "on_each_pair's_order": {"agree": 2, "disagree": 0, "too_close_to_tell": 1}}, "all methods": {"on_each_member's_sign": {"agree": 0, "disagree": 3}, "on_each_pair's_order": {"agree": 0, "disagree": 2, "too_close_to_tell": 1}}, "HSE06-D3(BJ) against r²SCAN+rVV10": {"on_each_member's_sign": {"agree": 3, "disagree": 0}, "on_each_pair's_order": {"agree": 2, "disagree": 0, "too_close_to_tell": 1}, "mean_difference": -0.0967, "mean_absolute_difference_as_percent_of_the_mean_size": 61.7, "mean_absolute_difference_in_changes_between_members_as_percent_of_their_mean_size": 33.3}, "rev-vdW-DF2 against r²SCAN+rVV10": {"on_each_member's_sign": {"agree": 3, "disagree": 0}, "on_each_pair's_order": {"agree": 2, "disagree": 0, "too_close_to_tell": 1}, "mean_difference": 0.00333, "mean_absolute_difference_as_percent_of_the_mean_size": 6.4, "mean_absolute_difference_in_changes_between_members_as_percent_of_their_mean_size": 33.3}, "ωB97M-V against r²SCAN+rVV10": {"on_each_member's_sign": {"agree": 3, "disagree": 0}, "on_each_pair's_order": {"agree": 2, "disagree": 0, "too_close_to_tell": 1}, "mean_difference": -0.0467, "mean_absolute_difference_as_percent_of_the_mean_size": 29.8, "mean_absolute_difference_in_changes_between_members_as_percent_of_their_mean_size": 44.4}, "RPBE against r²SCAN+rVV10": {"on_each_member's_sign": {"agree": 0, "disagree": 3}, "on_each_pair's_order": {"agree": 0, "disagree": 2, "too_close_to_tell": 1}, "mean_difference": 0.27, "mean_absolute_difference_as_percent_of_the_mean_size": 172.3, "mean_absolute_difference_in_changes_between_members_as_percent_of_their_mean_size": 211.1}, "CCSD(T) on a cluster against r²SCAN+rVV10": {"on_each_member's_sign": {"agree": 2, "disagree": 0}, "on_each_pair's_order": {"agree": 0, "disagree": 0, "too_close_to_tell": 1}, "mean_difference": -0.035, "mean_absolute_difference_as_percent_of_the_mean_size": 26.9, "mean_absolute_difference_in_changes_between_members_as_percent_of_their_mean_size": null}}}, {"quantity": "the reaction energy, in eV", "methods_and_checks": [{"for": ["(001)-2×1"], "about": "Plane-wave PAW DFT on slabs in the DFT code, with no zero-point terms. A learned potential proposed the structures, r²SCAN+rVV10 converged them, and any other method is a single point on those. This sort of step hasn't been checked against measurements. Where 17 of our saddles' energies from the gas were set against experiments, mostly for small molecules on silicon and metals, r²SCAN+rVV10 was off by 0.38 eV on average (70% of their mean size), and too low in 16. On the same structures the error was 0.30 eV (55%) in rev-vdW-DF2, 0.28 eV (51%) in RPBE. RPBE has no dispersion term, so can put a state that dispersion binds, as it does a large adsorbed molecule, far too high. The methods' agreement is therefore also counted without it."}, {"for": ["(110)", "(111)"], "about": "Plane-wave PAW DFT on slabs in the DFT code, with no zero-point terms. A learned potential proposed the structures, r²SCAN+rVV10 converged them, and any other method is a single point on those. This sort of step hasn't been checked against measurements. Where 17 of our saddles' energies from the gas were set against experiments, mostly for small molecules on silicon and metals, r²SCAN+rVV10 was off by 0.38 eV on average (70% of their mean size), and too low in 16. On the same structures the error was 0.30 eV (55%) in rev-vdW-DF2, 0.28 eV (51%) in RPBE. RPBE has no dispersion term, so can put a state that dispersion binds, as it does a large adsorbed molecule, far too high. The methods' agreement is therefore also counted without it. A value “on a cluster” is a hybrid's on the slab, corrected to the named method on a cluster that is cut from it, and so isn't independent of that hybrid's."}], "members": [{"member": "(001)-2×1", "note": "Its own record lists a doubt.", "r²SCAN+rVV10": -0.43, "HSE06-D3(BJ)": -0.53, "rev-vdW-DF2": -0.47, "RPBE": -0.24, "ωB97M-V": -0.39}, {"member": "(110)", "note": "Its own record lists a doubt.", "r²SCAN+rVV10": -0.37, "CCSD(T) on a cluster": -0.39, "HSE06-D3(BJ)": -0.48, "rev-vdW-DF2": -0.4, "RPBE": -0.08, "ωB97M-V": -0.34}, {"member": "(111)", "r²SCAN+rVV10": -0.43, "CCSD(T) on a cluster": -0.44, "HSE06-D3(BJ)": -0.53, "rev-vdW-DF2": -0.47, "RPBE": -0.2, "ωB97M-V": -0.39}], "agreement": {"margin": 0.03, "all methods but RPBE and CCSD(T) on a cluster": {"on_each_member's_sign": {"agree": 3, "disagree": 0}, "on_each_pair's_order": {"agree": 2, "disagree": 0, "too_close_to_tell": 1}}, "all methods": {"on_each_member's_sign": {"agree": 3, "disagree": 0}, "on_each_pair's_order": {"agree": 2, "disagree": 0, "too_close_to_tell": 1}}, "HSE06-D3(BJ) against r²SCAN+rVV10": {"on_each_member's_sign": {"agree": 3, "disagree": 0}, "on_each_pair's_order": {"agree": 2, "disagree": 0, "too_close_to_tell": 1}, "mean_difference": -0.103, "mean_absolute_difference_as_percent_of_the_mean_size": 25.2, "mean_absolute_difference_in_changes_between_members_as_percent_of_their_mean_size": 16.7}, "rev-vdW-DF2 against r²SCAN+rVV10": {"on_each_member's_sign": {"agree": 3, "disagree": 0}, "on_each_pair's_order": {"agree": 2, "disagree": 0, "too_close_to_tell": 1}, "mean_difference": -0.0367, "mean_absolute_difference_as_percent_of_the_mean_size": 8.9, "mean_absolute_difference_in_changes_between_members_as_percent_of_their_mean_size": 16.7}, "ωB97M-V against r²SCAN+rVV10": {"on_each_member's_sign": {"agree": 3, "disagree": 0}, "on_each_pair's_order": {"agree": 2, "disagree": 0, "too_close_to_tell": 1}, "mean_difference": 0.0367, "mean_absolute_difference_as_percent_of_the_mean_size": 8.9, "mean_absolute_difference_in_changes_between_members_as_percent_of_their_mean_size": 16.7}, "RPBE against r²SCAN+rVV10": {"on_each_member's_sign": {"agree": 3, "disagree": 0}, "on_each_pair's_order": {"agree": 2, "disagree": 0, "too_close_to_tell": 1}, "mean_difference": 0.237, "mean_absolute_difference_as_percent_of_the_mean_size": 57.7, "mean_absolute_difference_in_changes_between_members_as_percent_of_their_mean_size": 166.7}, "CCSD(T) on a cluster against r²SCAN+rVV10": {"on_each_member's_sign": {"agree": 2, "disagree": 0}, "on_each_pair's_order": {"agree": 1, "disagree": 0}, "mean_difference": -0.015, "mean_absolute_difference_as_percent_of_the_mean_size": 3.8, "mean_absolute_difference_in_changes_between_members_as_percent_of_their_mean_size": 16.7}}}]}